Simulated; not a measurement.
{"material": "amorphous TiO₂ on GaSb", "family": "amorphous insulators on silicon, germanium and other cubic channels", "design": {"channel": "GaSb", "host": "Ti", "guest": null, "share": 0.5, "nitrogen": 0}, "what": "one periodic stack of amorphous TiO₂ and GaSb(001), with two interfaces", "formula": "Ga48Ti52O116Sb40", "method": "A stack is periodic, with two abrupt interfaces on GaSb(001), and has no native oxide, interlayer, hydrogen or fixed charge. Both of the channel's faces end in Ga. The insulator has just enough extra anions to take the electrons of the faces' cut bonds. The insulator was melted and quenched between the faces by the learned potential PET-MAD, with every mass set to 25 u, under restraints that keep the channel whole, its back bonds free of anions, the anions apart and the film unpolarised. Then r²SCAN relaxed it for up to about eight steps at one k-point, with the channel's inner planes held, and lined up the two sides by the potentials at their atoms. The insulator's edges are medians over 6 cells of the glass alone, which PET-MAD quenched and r²SCAN relaxed. They are from PBE0 with 1/ε∞ of exact exchange, in one snapshot of PET-MAD's zero-point and 300 K vibrations. The channel's edges are HSE06's at r²SCAN's lattice, with the valence edge raised as spin–orbit coupling raises r²SCAN's. The code is our DFT code, but for the channel's lattice and spin–orbit shift and the glass's ε∞, which are VASP's.", "check_against_measurements": {"summary": "This method failed its check, against internal photoemission from one group on 12 channels and photoemission from seven groups on silicon. Between channels, a change in the insulator's conduction edge over the channel's valence edge was 0.68 eV off (root mean square), where 0.5 was allowed and predicting no change gives 0.70. A change of insulator was 0.69 eV off for electrons, against 0.64, and 0.87 for holes, against 0.92. Without silica, both were about twice as far off as predicting no change. Against internal photoemission, the conduction edges of insulators other than silica lay 0.5 eV too low on silicon, on average, and 0.5 eV too high on germanium. Barriers for holes were 0.7 eV too high on average, and Al₂O₃'s and HfO₂'s on silicon 0.9 to 2.3 eV too high. Nine of the alloy channels weren't compared, SiGe among them. The channel's gap, which the barrier for electrons subtracts, is unchecked, as are the density, the permittivity and the bonds.", "properties": {}}, "caveats": ["The potential feels no long-range field, and it sets where the ions near the interface end up, and so the interface's dipole. Melting eight pairs again in r²SCAN moved their mean barriers by up to 0.7 eV, and the standard errors leave that out.", "A stack has a gap if r²SCAN gives it over 0.3 eV at its one k-point. The others are averaged in, and the mean is unsound if they are the majority.", "By our own rule, a cell is partly crystallised if its cations' strongest Bragg peak is over half a perfect crystal's. Glassy ones have 0.15 to 0.4 of it, and some lie between.", "The hybrid's gaps of these glasses can miss those of real films by about 2 eV either way. Silica's is 9.9 eV against a measured 8.9 (Afanas'ev and Stesmans, 2000)."], "this_stack": {"electron_barrier_ev": 0.68, "hole_barrier_ev": 3.463, "r2scan_gap_at_one_k_point_ev": 0.842}, "mean_of_all_stacks": {"electron_barrier_ev": 0.767, "hole_barrier_ev": 3.377, "percent_with_a_gap": 100.0}, "partly_crystallised": false, "strongest_bragg_peak_of_the_cations": 0.134, "mean_atom_of_the_channel_faces": {"bonds_to_insulator_anions": 2.0, "bonds_to_insulator_cations": 0.188, "bonds_along_the_face": 0.0, "share_with_under_four_bonds": 0.062}, "largest_force_left_ev_angstrom": 0.051, "quench_ps": 14.1, "structure_from_learned_potential": {"lattice_angstrom": [[12.272, 0.0, 0.0], [0.0, 12.272, 0.0], [0.0, 0.0, 32.4]], "sites_fractional": [["Ga", 0.958, 0.9707, 0.4633], ["Ga", 0.2227, 0.2535, 0.4773], ["Ga", 0.0054, 0.5405, 0.4822], ["Ga", 0.2718, 0.7655, 0.4618], ["Ga", 0.49, 0.9918, 0.4597], ["Ga", 0.7743, 0.2695, 0.4792], ["Ga", 0.4898, 0.562, 0.4871], ["Ga", 0.7931, 0.768, 0.4778], ["Sb", 0.11, 0.3874, 0.4306], ["Sb", 0.3686, 0.1448, 0.4284], ["Sb", 0.1238, 0.8809, 0.4248], ["Sb", 0.3762, 0.6184, 0.4203], ["Sb", 0.6265, 0.3961, 0.4378], ["Sb", 0.8599, 0.1284, 0.4243], ["Sb", 0.6368, 0.8641, 0.4257], ["Sb", 0.878, 0.6283, 0.4254], ["Ga", 0.9988, 0.252, 0.3808], ["Ga", 0.254, 0.0084, 0.3798], ["Ga", 0.0024, 0.7507, 0.3783], ["Ga", 0.2412, 0.4899, 0.3789], ["Ga", 0.5088, 0.2637, 0.3835], ["Ga", 0.7461, 0.9954, 0.3773], ["Ga", 0.5047, 0.7505, 0.3778], ["Ga", 0.7471, 0.4986, 0.3812], ["Sb", 0.125, 0.125, 0.3314], ["Sb", 0.375, 0.375, 0.3314], ["Sb", 0.125, 0.625, 0.3314], ["Sb", 0.375, 0.875, 0.3314], ["Sb", 0.625, 0.125, 0.3314], ["Sb", 0.875, 0.375, 0.3314], ["Sb", 0.625, 0.625, 0.3314], ["Sb", 0.875, 0.875, 0.3314], ["Ga", 0.0, 0.0, 0.2841], ["Ga", 0.25, 0.25, 0.2841], ["Ga", 0.0, 0.5, 0.2841], ["Ga", 0.25, 0.75, 0.2841], ["Ga", 0.5, 0.0, 0.2841], ["Ga", 0.75, 0.25, 0.2841], ["Ga", 0.5, 0.5, 0.2841], ["Ga", 0.75, 0.75, 0.2841], ["Sb", 0.125, 0.375, 0.2367], ["Sb", 0.375, 0.125, 0.2367], ["Sb", 0.125, 0.875, 0.2367], ["Sb", 0.375, 0.625, 0.2367], ["Sb", 0.625, 0.375, 0.2367], ["Sb", 0.875, 0.125, 0.2367], ["Sb", 0.625, 0.875, 0.2367], ["Sb", 0.875, 0.625, 0.2367], ["Ga", 0.0, 0.25, 0.1894], ["Ga", 0.25, 0.0, 0.1894], ["Ga", 0.0, 0.75, 0.1894], ["Ga", 0.25, 0.5, 0.1894], ["Ga", 0.5, 0.25, 0.1894], ["Ga", 0.75, 0.0, 0.1894], ["Ga", 0.5, 0.75, 0.1894], ["Ga", 0.75, 0.5, 0.1894], ["Sb", 0.125, 0.125, 0.142], ["Sb", 0.375, 0.375, 0.142], ["Sb", 0.125, 0.625, 0.142], ["Sb", 0.375, 0.875, 0.142], ["Sb", 0.625, 0.125, 0.142], ["Sb", 0.875, 0.375, 0.142], ["Sb", 0.625, 0.625, 0.142], ["Sb", 0.875, 0.875, 0.142], ["Ga", 0.0009, 0.0032, 0.0914], ["Ga", 0.2434, 0.2487, 0.0936], ["Ga", 0.9995, 0.5035, 0.0928], ["Ga", 0.2446, 0.7488, 0.0937], ["Ga", 0.4985, 0.0018, 0.0962], ["Ga", 0.7429, 0.2558, 0.0943], ["Ga", 0.4971, 0.504, 0.0929], ["Ga", 0.7535, 0.7448, 0.0941], ["Sb", 0.1188, 0.373, 0.0446], ["Sb", 0.3717, 0.1202, 0.0485], ["Sb", 0.1278, 0.8738, 0.0427], ["Sb", 0.3558, 0.6142, 0.0464], ["Sb", 0.6248, 0.3817, 0.045], ["Sb", 0.8676, 0.136, 0.0461], ["Sb", 0.6196, 0.8718, 0.0523], ["Sb", 0.8874, 0.636, 0.0442], ["Ga", 0.9657, 0.2818, 0.9966], ["Ga", 0.3034, 0.9542, 0.9997], ["Ga", 0.9743, 0.8026, 0.9881], ["Ga", 0.2631, 0.4624, 0.9927], ["Ga", 0.466, 0.2754, 0.0046], ["Ga", 0.7461, 0.9956, 0.006], ["Ga", 0.4864, 0.7477, 0.0084], ["Ga", 0.7823, 0.4859, 0.0011], ["Ti", 0.5691, 0.3089, 0.6654], ["O", 0.4439, 0.2345, 0.6736], ["Ti", 0.1679, 0.7782, 0.8392], ["O", 0.7157, 0.2394, 0.5299], ["O", 0.756, 0.4359, 0.6728], ["O", 0.0802, 0.6888, 0.8001], ["O", 0.8088, 0.8281, 0.7933], ["O", 0.0146, 0.2072, 0.9515], ["Ti", 0.0027, 0.2238, 0.5283], ["O", 0.2994, 0.6585, 0.5924], ["O", 0.6743, 0.7592, 0.9227], ["Ti", 0.7785, 0.9727, 0.7891], ["Ti", 0.8354, 0.2984, 0.6787], ["Ti", 0.3799, 0.8533, 0.9161], ["Ti", 0.6357, 0.3361, 0.5572], ["O", 0.1275, 0.5086, 0.8333], ["O", 0.8951, 0.3202, 0.796], ["Ti", 0.3127, 0.1178, 0.7982], ["Ti", 0.3707, 0.3516, 0.5584], ["Ti", 0.9585, 0.7905, 0.8937], ["O", 0.0886, 0.022, 0.7172], ["O", 0.2786, 0.3437, 0.517], ["O", 0.8848, 0.2978, 0.89], ["O", 0.1826, 0.5065, 0.9467], ["Ti", 0.8025, 0.5739, 0.5591], ["O", 0.4812, 0.3399, 0.7624], ["O", 0.694, 0.224, 0.6844], ["Ti", 0.5345, 0.1934, 0.9172], ["Ti", 0.8579, 0.4387, 0.9116], ["O", 0.9478, 0.8359, 0.6413], ["O", 0.2472, 0.993, 0.5906], ["O", 0.3745, 0.9743, 0.8087], ["Ti", 0.6468, 0.5266, 0.7227], ["Ti", 0.181, 0.6749, 0.5452], ["O", 0.3037, 0.3887, 0.7058], ["O", 0.0837, 0.693, 0.8782], ["O", 0.1132, 0.4511, 0.6476], ["O", 0.8272, 0.0344, 0.6417], ["O", 0.2358, 0.1503, 0.6617], ["O", 0.2988, 0.8296, 0.654], ["O", 0.6359, 0.9628, 0.8084], ["Ti", 0.0099, 0.7448, 0.6781], ["Ti", 0.4449, 0.9235, 0.6803], ["O", 0.9325, 0.8537, 0.7177], ["O", 0.4732, 0.9144, 0.8828], ["Ti", 0.3967, 0.5965, 0.8696], ["Ti", 0.7709, 0.8681, 0.9361], ["O", 0.2751, 0.9746, 0.9436], ["O", 0.1038, 0.6446, 0.4987], ["O", 0.4779, 0.5839, 0.8248], ["Ti", 0.071, 0.1457, 0.6871], ["O", 0.7475, 0.5338, 0.9477], ["O", 0.1832, 0.8658, 0.7906], ["O", 0.696, 0.9868, 0.9525], ["Ti", 0.5217, 0.0064, 0.8395], ["Ti", 0.7846, 0.6913, 0.8096], ["Ti", 0.437, 0.654, 0.5667], ["O", 0.6792, 0.6262, 0.6812], ["O", 0.9037, 0.7368, 0.9411], ["Ti", 0.6296, 0.6225, 0.9327], ["O", 0.9464, 0.4028, 0.7126], ["Ti", 0.2719, 0.8496, 0.5984], ["Ti", 0.3075, 0.2392, 0.7002], ["Ti", 0.3382, 0.8463, 0.7743], ["O", 0.373, 0.3705, 0.9807], ["O", 0.2867, 0.2504, 0.8254], ["O", 0.7784, 0.6772, 0.5225], ["O", 0.976, 0.1641, 0.8466], ["O", 0.8955, 0.5014, 0.6098], ["O", 0.1163, 0.1666, 0.5005], ["O", 0.6229, 0.3183, 0.9153], ["Ti", 0.2102, 0.5873, 0.7829], ["Ti", 0.8425, 0.9086, 0.6712], ["Ti", 0.5572, 0.6714, 0.7917], ["O", 0.1327, 0.6764, 0.655], ["O", 0.8549, 0.9003, 0.8916], ["O", 0.8785, 0.8809, 0.4932], ["Ti", 0.2474, 0.7221, 0.691], ["O", 0.5817, 0.094, 0.8795], ["Ti", 0.6603, 0.0969, 0.7176], ["Ti", 0.0073, 0.6005, 0.8371], ["Ti", 0.0382, 0.2194, 0.8982], ["O", 0.9249, 0.1203, 0.5565], ["O", 0.5324, 0.9626, 0.5142], ["O", 0.5186, 0.8001, 0.6692], ["O", 0.4081, 0.8286, 0.5719], ["O", 0.4881, 0.357, 0.8451], ["O", 0.0597, 0.8708, 0.9418], ["O", 0.4745, 0.7894, 0.7839], ["O", 0.7026, 0.4707, 0.5494], ["Ti", 0.8755, 0.4364, 0.7643], ["O", 0.3224, 0.1539, 0.745], ["O", 0.6965, 0.6366, 0.7633], ["Ti", 0.5583, 0.259, 0.7997], ["O", 0.0626, 0.8976, 0.8609], ["O", 0.9136, 0.6305, 0.6846], ["Ti", 0.1527, 0.9482, 0.9114], ["O", 0.144, 0.3263, 0.8923], ["O", 0.8792, 0.3903, 0.9715], ["O", 0.5129, 0.5729, 0.7453], ["O", 0.9441, 0.5137, 0.5355], ["O", 0.9671, 0.9754, 0.7899], ["O", 0.8491, 0.8875, 0.9894], ["O", 0.8602, 0.2717, 0.6261], ["Ti", 0.3488, 0.3253, 0.8652], ["O", 0.7546, 0.6474, 0.6088], ["O", 0.9304, 0.1929, 0.6981], ["O", 0.3037, 0.7189, 0.5153], ["O", 0.5207, 0.7047, 0.5154], ["O", 0.7557, 0.4737, 0.8727], ["Ti", 0.8145, 0.5646, 0.6523], ["O", 0.1359, 0.2712, 0.7108], ["O", 0.2525, 0.8548, 0.8824], ["O", 0.4068, 0.8496, 0.9772], ["O", 0.4026, 0.7072, 0.9067], ["O", 0.3476, 0.904, 0.7248], ["O", 0.0477, 0.3222, 0.5681], ["O", 0.0418, 0.1174, 0.6327], ["O", 0.5599, 0.6419, 0.9792], ["O", 0.5409, 0.4349, 0.6931], ["O", 0.1217, 0.7948, 0.7153], ["O", 0.137, 0.5489, 0.5767], ["O", 0.3127, 0.5931, 0.6745], ["O", 0.8868, 0.6961, 0.8554], ["O", 0.2811, 0.6778, 0.8336], ["O", 0.8945, 0.5601, 0.7963], ["Ti", 0.1004, 0.4179, 0.7026], ["O", 0.9182, 0.2991, 0.493], ["O", 0.5972, 0.32, 0.612], ["Ti", 0.2419, 0.5393, 0.6282], ["O", 0.5299, 0.1703, 0.9707], ["O", 0.3935, 0.2311, 0.9038], ["O", 0.5385, 0.6563, 0.6048], ["O", 0.4708, 0.1456, 0.8149], ["O", 0.1145, 0.0845, 0.8916], ["O", 0.6568, 0.7018, 0.8344], ["O", 0.5476, 0.0133, 0.7049], ["Ti", 0.3189, 0.1037, 0.6164], ["O", 0.7973, 0.1037, 0.8175], ["O", 0.6344, 0.1754, 0.7619], ["O", 0.5403, 0.5335, 0.8971], ["O", 0.432, 0.5224, 0.5381], ["O", 0.3252, 0.4377, 0.6054], ["Ti", 0.908, 0.1311, 0.612], ["O", 0.1495, 0.8007, 0.5709], ["O", 0.3522, 0.2158, 0.5833], ["Ti", 0.6182, 0.4098, 0.8737], ["O", 0.282, 0.6983, 0.7498], ["Ti", 0.1458, 0.4737, 0.895], ["O", 0.6834, 0.2992, 0.832], ["Ti", 0.4121, 0.4522, 0.7387], ["Ti", 0.0542, 0.9063, 0.7477], ["Ti", 0.8324, 0.2363, 0.8356], ["O", 0.7346, 0.4275, 0.7519], ["Ti", 0.0491, 0.0376, 0.8322], ["O", 0.9843, 0.5007, 0.8932], ["Ti", 0.628, 0.7255, 0.6439], ["O", 0.5049, 0.3252, 0.5339], ["O", 0.7692, 0.9999, 0.7316], ["Ti", 0.0219, 0.4584, 0.5837], ["O", 0.378, 0.8781, 0.4699], ["O", 0.3066, 0.4746, 0.8789], ["Ti", 0.454, 0.8421, 0.5182], ["O", 0.1683, 0.0779, 0.806], ["O", 0.726, 0.837, 0.6544], ["O", 0.1275, 0.5228, 0.7402], ["O", 0.3192, 0.4903, 0.7801], ["O", 0.4247, 0.0156, 0.6371]]}, "structure_after_r2scan": {"lattice_angstrom": [[12.272, 0.0, 0.0], [0.0, 12.272, 0.0], [0.0, 0.0, 32.4]], "sites_fractional": [["Ga", 0.9555, 0.9707, 0.4624], ["Ga", 0.2236, 0.2524, 0.4767], ["Ga", 0.0088, 0.545, 0.4754], ["Ga", 0.2697, 0.7643, 0.4614], ["Ga", 0.486, 0.9905, 0.4604], ["Ga", 0.7737, 0.269, 0.4787], ["Ga", 0.4941, 0.5534, 0.4863], ["Ga", 0.7834, 0.7737, 0.4752], ["Sb", 0.112, 0.3872, 0.4298], ["Sb", 0.3687, 0.1448, 0.4288], ["Sb", 0.1234, 0.8831, 0.4252], ["Sb", 0.3759, 0.6171, 0.4213], ["Sb", 0.6287, 0.399, 0.4384], ["Sb", 0.8593, 0.1297, 0.4239], ["Sb", 0.6324, 0.8695, 0.4245], ["Sb", 0.875, 0.6356, 0.4235], ["Ga", 0.9992, 0.2523, 0.3802], ["Ga", 0.2546, 0.0087, 0.3795], ["Ga", 0.0044, 0.754, 0.3775], ["Ga", 0.2423, 0.4912, 0.3782], ["Ga", 0.5084, 0.2643, 0.3834], ["Ga", 0.7472, 0.9965, 0.3765], ["Ga", 0.5029, 0.7491, 0.3777], ["Ga", 0.7483, 0.5003, 0.3804], ["Sb", 0.125, 0.125, 0.3314], ["Sb", 0.375, 0.375, 0.3314], ["Sb", 0.125, 0.625, 0.3314], ["Sb", 0.375, 0.875, 0.3314], ["Sb", 0.625, 0.125, 0.3314], ["Sb", 0.875, 0.375, 0.3314], ["Sb", 0.625, 0.625, 0.3314], ["Sb", 0.875, 0.875, 0.3314], ["Ga", 0.0, 0.0, 0.2841], ["Ga", 0.25, 0.25, 0.2841], ["Ga", 0.0, 0.5, 0.2841], ["Ga", 0.25, 0.75, 0.2841], ["Ga", 0.5, 0.0, 0.2841], ["Ga", 0.75, 0.25, 0.2841], ["Ga", 0.5, 0.5, 0.2841], ["Ga", 0.75, 0.75, 0.2841], ["Sb", 0.125, 0.375, 0.2367], ["Sb", 0.375, 0.125, 0.2367], ["Sb", 0.125, 0.875, 0.2367], ["Sb", 0.375, 0.625, 0.2367], ["Sb", 0.625, 0.375, 0.2367], ["Sb", 0.875, 0.125, 0.2367], ["Sb", 0.625, 0.875, 0.2367], ["Sb", 0.875, 0.625, 0.2367], ["Ga", 0.0, 0.25, 0.1894], ["Ga", 0.25, 0.0, 0.1894], ["Ga", 0.0, 0.75, 0.1894], ["Ga", 0.25, 0.5, 0.1894], ["Ga", 0.5, 0.25, 0.1894], ["Ga", 0.75, 0.0, 0.1894], ["Ga", 0.5, 0.75, 0.1894], ["Ga", 0.75, 0.5, 0.1894], ["Sb", 0.125, 0.125, 0.142], ["Sb", 0.375, 0.375, 0.142], ["Sb", 0.125, 0.625, 0.142], ["Sb", 0.375, 0.875, 0.142], ["Sb", 0.625, 0.125, 0.142], ["Sb", 0.875, 0.375, 0.142], ["Sb", 0.625, 0.625, 0.142], ["Sb", 0.875, 0.875, 0.142], ["Ga", 0.0035, 0.0016, 0.0921], ["Ga", 0.2452, 0.246, 0.0938], ["Ga", 0.0029, 0.5013, 0.0933], ["Ga", 0.2466, 0.7463, 0.0941], ["Ga", 0.5003, 0.0002, 0.0967], ["Ga", 0.7451, 0.2537, 0.0949], ["Ga", 0.5007, 0.5011, 0.0935], ["Ga", 0.7563, 0.743, 0.0945], ["Sb", 0.1231, 0.371, 0.0448], ["Sb", 0.3736, 0.1165, 0.0485], ["Sb", 0.1315, 0.8718, 0.0429], ["Sb", 0.3592, 0.6098, 0.0472], ["Sb", 0.6281, 0.3787, 0.045], ["Sb", 0.8699, 0.1325, 0.0468], ["Sb", 0.6234, 0.8706, 0.0526], ["Sb", 0.8893, 0.6316, 0.0439], ["Ga", 0.9714, 0.2749, 0.9986], ["Ga", 0.3088, 0.9479, 0.0014], ["Ga", 0.9777, 0.7929, 0.9905], ["Ga", 0.2737, 0.4554, 0.9945], ["Ga", 0.4731, 0.2681, 0.0056], ["Ga", 0.7522, 0.9905, 0.0067], ["Ga", 0.4938, 0.7409, 0.0109], ["Ga", 0.7866, 0.4792, 0.0016], ["Ti", 0.5858, 0.3032, 0.6665], ["O", 0.4632, 0.2267, 0.6759], ["Ti", 0.1791, 0.7706, 0.841], ["O", 0.719, 0.2385, 0.5303], ["O", 0.7759, 0.4325, 0.6736], ["O", 0.0958, 0.679, 0.802], ["O", 0.8259, 0.8223, 0.7938], ["O", 0.0239, 0.1996, 0.9538], ["Ti", 0.0035, 0.2205, 0.5275], ["O", 0.3019, 0.6548, 0.5914], ["O", 0.6803, 0.7553, 0.9248], ["Ti", 0.7877, 0.9658, 0.7906], ["Ti", 0.851, 0.2926, 0.6804], ["Ti", 0.3887, 0.8435, 0.9188], ["Ti", 0.6389, 0.3347, 0.5572], ["O", 0.1425, 0.5004, 0.8363], ["O", 0.9062, 0.3116, 0.7986], ["Ti", 0.3285, 0.1096, 0.7998], ["Ti", 0.3719, 0.3495, 0.559], ["Ti", 0.9666, 0.7839, 0.8952], ["O", 0.1054, 0.0132, 0.7179], ["O", 0.279, 0.3385, 0.5181], ["O", 0.8969, 0.2872, 0.892], ["O", 0.1949, 0.4989, 0.9476], ["Ti", 0.7973, 0.578, 0.5552], ["O", 0.5015, 0.3317, 0.7658], ["O", 0.7093, 0.2185, 0.6863], ["Ti", 0.5499, 0.1846, 0.9192], ["Ti", 0.8694, 0.4295, 0.9132], ["O", 0.9607, 0.8319, 0.6416], ["O", 0.2573, 0.9864, 0.5891], ["O", 0.3884, 0.9653, 0.8088], ["Ti", 0.6624, 0.5221, 0.7232], ["Ti", 0.1831, 0.6714, 0.5455], ["O", 0.3241, 0.3793, 0.7095], ["O", 0.094, 0.6866, 0.8795], ["O", 0.1345, 0.4491, 0.6563], ["O", 0.8403, 0.0302, 0.6436], ["O", 0.2536, 0.1412, 0.6629], ["O", 0.3087, 0.8276, 0.6532], ["O", 0.6478, 0.9516, 0.8106], ["Ti", 0.0221, 0.7404, 0.6782], ["Ti", 0.4552, 0.9177, 0.6789], ["O", 0.9443, 0.8484, 0.7179], ["O", 0.4805, 0.907, 0.8851], ["Ti", 0.4089, 0.5886, 0.8712], ["Ti", 0.7792, 0.8635, 0.9367], ["O", 0.2835, 0.9661, 0.9449], ["O", 0.107, 0.6397, 0.499], ["O", 0.495, 0.5774, 0.827], ["Ti", 0.089, 0.1371, 0.6876], ["O", 0.7556, 0.5276, 0.9478], ["O", 0.1968, 0.8574, 0.7919], ["O", 0.7078, 0.9844, 0.952], ["Ti", 0.5345, 0.9966, 0.8424], ["Ti", 0.801, 0.6854, 0.8098], ["Ti", 0.4409, 0.647, 0.5666], ["O", 0.6884, 0.6191, 0.6795], ["O", 0.9088, 0.7306, 0.9417], ["Ti", 0.6374, 0.6179, 0.9353], ["O", 0.9597, 0.3926, 0.7162], ["Ti", 0.2779, 0.8414, 0.5977], ["Ti", 0.3256, 0.2306, 0.7016], ["Ti", 0.3509, 0.8366, 0.7752], ["O", 0.3817, 0.3634, 0.9805], ["O", 0.3037, 0.243, 0.8269], ["O", 0.7667, 0.6811, 0.5201], ["O", 0.9898, 0.1557, 0.8478], ["O", 0.899, 0.4979, 0.6053], ["O", 0.1171, 0.1653, 0.4997], ["O", 0.6377, 0.3105, 0.918], ["Ti", 0.2268, 0.5797, 0.7856], ["Ti", 0.8537, 0.9028, 0.6718], ["Ti", 0.5725, 0.6638, 0.7931], ["O", 0.1465, 0.6766, 0.6549], ["O", 0.8638, 0.8925, 0.8914], ["O", 0.8741, 0.8812, 0.4914], ["Ti", 0.2616, 0.7207, 0.692], ["O", 0.5977, 0.0837, 0.8812], ["Ti", 0.6709, 0.0887, 0.7181], ["Ti", 0.0215, 0.5912, 0.8394], ["Ti", 0.0488, 0.209, 0.9009], ["O", 0.932, 0.1178, 0.5591], ["O", 0.5308, 0.9553, 0.5144], ["O", 0.5298, 0.7971, 0.6666], ["O", 0.4156, 0.8201, 0.5726], ["O", 0.5038, 0.3474, 0.8474], ["O", 0.0659, 0.8616, 0.943], ["O", 0.4872, 0.7797, 0.7857], ["O", 0.6993, 0.4722, 0.5475], ["Ti", 0.8879, 0.4278, 0.7667], ["O", 0.3409, 0.1446, 0.7462], ["O", 0.7126, 0.6314, 0.7632], ["Ti", 0.5747, 0.2471, 0.8027], ["O", 0.0741, 0.8891, 0.8617], ["O", 0.9255, 0.6247, 0.6819], ["Ti", 0.1612, 0.9376, 0.9134], ["O", 0.156, 0.3143, 0.8948], ["O", 0.8861, 0.3838, 0.9724], ["O", 0.5291, 0.5651, 0.7471], ["O", 0.9356, 0.5197, 0.528], ["O", 0.9836, 0.9689, 0.7905], ["O", 0.8544, 0.8816, 0.9899], ["O", 0.8744, 0.2677, 0.6277], ["Ti", 0.3652, 0.3155, 0.8675], ["O", 0.761, 0.647, 0.6071], ["O", 0.9478, 0.1851, 0.6979], ["O", 0.3038, 0.722, 0.5158], ["O", 0.5205, 0.6971, 0.5149], ["O", 0.7702, 0.4615, 0.873], ["Ti", 0.8249, 0.5604, 0.6499], ["O", 0.1546, 0.2599, 0.7125], ["O", 0.2618, 0.8426, 0.8853], ["O", 0.4128, 0.842, 0.979], ["O", 0.4155, 0.6973, 0.9092], ["O", 0.3599, 0.8862, 0.7242], ["O", 0.0499, 0.3238, 0.5649], ["O", 0.0603, 0.1103, 0.6329], ["O", 0.5702, 0.6347, 0.9822], ["O", 0.5586, 0.4274, 0.6952], ["O", 0.1323, 0.7841, 0.7173], ["O", 0.1321, 0.5483, 0.5792], ["O", 0.3235, 0.5927, 0.6742], ["O", 0.8994, 0.6869, 0.8561], ["O", 0.2954, 0.6702, 0.8359], ["O", 0.9098, 0.5524, 0.7974], ["Ti", 0.115, 0.4072, 0.7078], ["O", 0.9175, 0.2964, 0.4933], ["O", 0.6117, 0.3188, 0.6132], ["Ti", 0.2446, 0.5375, 0.6298], ["O", 0.5428, 0.1624, 0.9723], ["O", 0.4083, 0.2194, 0.9056], ["O", 0.544, 0.647, 0.6047], ["O", 0.4843, 0.1355, 0.8182], ["O", 0.1234, 0.0745, 0.8937], ["O", 0.674, 0.6956, 0.835], ["O", 0.5577, 0.0047, 0.7052], ["Ti", 0.3283, 0.0959, 0.6156], ["O", 0.8106, 0.0939, 0.8194], ["O", 0.646, 0.1603, 0.7639], ["O", 0.5534, 0.5253, 0.8991], ["O", 0.4305, 0.5169, 0.5372], ["O", 0.3266, 0.4364, 0.6053], ["Ti", 0.924, 0.1268, 0.6145], ["O", 0.1509, 0.7956, 0.5718], ["O", 0.3595, 0.2129, 0.5848], ["Ti", 0.631, 0.4027, 0.8766], ["O", 0.2949, 0.6885, 0.7514], ["Ti", 0.1587, 0.4613, 0.8969], ["O", 0.6973, 0.2874, 0.8344], ["Ti", 0.4296, 0.4427, 0.7429], ["Ti", 0.0662, 0.8987, 0.7485], ["Ti", 0.8462, 0.2266, 0.8383], ["O", 0.7475, 0.4208, 0.753], ["Ti", 0.0638, 0.03, 0.8336], ["O", 0.997, 0.4908, 0.8947], ["Ti", 0.6388, 0.7186, 0.6418], ["O", 0.507, 0.3216, 0.5354], ["O", 0.7791, 0.9925, 0.7328], ["Ti", 0.0135, 0.4629, 0.5723], ["O", 0.3766, 0.8765, 0.4698], ["O", 0.3221, 0.4643, 0.8808], ["Ti", 0.453, 0.8348, 0.5176], ["O", 0.1846, 0.0704, 0.8082], ["O", 0.7383, 0.8294, 0.6554], ["O", 0.1423, 0.5112, 0.7456], ["O", 0.3367, 0.4813, 0.7837], ["O", 0.4375, 0.0118, 0.6361]]}, "definitions": "The barrier for holes is the channel's valence edge less the insulator's, and that for electrons is the insulator's conduction edge less the channel's. By our own rule, the glass's valence edge passes over one filled level for every 20 anions, which in oxides usually puts it 0.2 to 0.7 eV under the highest, and with nitrogen can put it further. Its conduction edge passes over up to as many empty levels that are spread over fewer than ten atoms.", "run_times": ["r²SCAN and HSE06 on the channel's crystal in our DFT code (8 atoms): 64 s on 16 vCPUs (AMD EPYC).", "melt, quench and vibrations of the glass with PET-MAD, 6 runs (105 atoms): 1,273 to 3,228 s each on 4 vCPUs (AMD EPYC, Intel Xeon).", "r²SCAN relaxation of the glass in our DFT code, 6 runs (105 atoms): 143 to 1,404 s each on 16 vCPUs (AMD EPYC, Intel Xeon).", "levels of the glass in our DFT code, once with HSE06 and twice with dielectric-dependent PBE0, 6 runs (105 atoms): 282 to 732 s each on 16 vCPUs (AMD EPYC).", "melt and quench of the insulator on the channel with PET-MAD, 10 runs (256 atoms): 1,123 to 1,910 s each on 16 vCPUs (AMD EPYC).", "r²SCAN relaxation of the stack in our DFT code, 10 runs (256 atoms): 368 to 821 s each on 16 vCPUs (AMD EPYC, Intel Xeon)."]}